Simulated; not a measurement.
{"fragment": "SiCl3CH3", "formula": "SiCH3Cl3", "face": "Ir(111)", "about": "Part of a network of reactions for the thermal atomic layer deposition of Ir on itself. The slab was cut from the crystal at rev-vdW-DF2's lattice (a = 3.859 Å), and is 11.1 Å thick, with its lowest 67% of atoms held. In rev-vdW-DF2's tests of this slab with Cl, CO and an adatom, a finer k-mesh than the energies' moved an energy of adsorption by up to 0.02 eV (1.0%), a wider cell (where the site was the same) by 0.05 eV (2.3%), and more held layers by 0.06 eV (2.9%), where the percentages are of those energies' mean size.", "method": "Plane-wave PAW DFT. rev-vdW-DF2 made the structures and vibrations, from starts that learned potentials proposed, and r²SCAN+rVV10, optB88-vdW and RPBE are single points on those structures. optB88-vdW is close kin to rev-vdW-DF2, so their agreement shows little, and RPBE has no dispersion, so it binds large fragments too weakly. A star marks what is adsorbed. Each fragment is alone in its cell on a clean face, where a film that grows is crowded and rough. Energies are electronic, with no zero-point energy unless they say so. The slab is Ir96, with its lowest 64 atoms held, in a cell of 1.03 nm² by 30 Å, with a dipole correction. Its k-mesh is 2×2 shifted for structures and 3×3 shifted for energies, which are extrapolated from a Gaussian smearing of 0.2 eV. Each energy had a search for lower electronic states. rev-vdW-DF2's also tested for a magnet, and the other methods have spin only where it found one. Free molecules and solids were relaxed in rev-vdW-DF2 too, in cells and meshes of their own, and each method has one cutoff for them and the slab. Atoms count as bonded within 1.22 times the sum of their covalent radii plus 0.1 Å, and hollows of different stacking aren't told apart. Wavenumbers are with the slab held still, so by the reduced mass the stretch of a bond to one of its atoms is too low, by up to about half where that atom is much the lighter.", "search": "The learned potential PET-MAD relaxed 112 starts, which were made by bringing the free molecule down onto the face, so a form that lies behind a barrier isn't among them. It then tried 96 changes to the lowest. Another learned potential relaxed 144 more starts. DFT relaxed 5 of the proposed structures.", "known_errors": ["Against 9 binding energies of H, O and small molecules on Ru, Rh and Ir, derived from measurements, the mean absolute error was 0.33 eV (29% of the mean size) in rev-vdW-DF2, 0.49 (43%) in r²SCAN+rVV10, 0.33 (29%) in optB88-vdW and 0.29 (25%) in RPBE. In rev-vdW-DF2, all of them were too strong. RPBE's error is mostly that of NH₃ and two alkanes, which it binds too weakly or not at all. In rev-vdW-DF2, 7 differences between them of over 0.2 eV (0.61 on average) were 25% off, and 100% had the right sign. So rev-vdW-DF2 missed our pass mark (0.2 eV and 25%, with differences under 50% off and 85% right in sign). Trends between faces are barely tested. No measured case had a halogen, a precursor or a large ligand, or was on Mo or a compound.", "A random 75 early fragments were searched again, about three times as hard and from another seed. In rev-vdW-DF2 that found a state over 0.1 eV lower (3% of a mean formation energy) in 6 of them, by at most 0.8 eV. The larger ones among them had had about 50 to 65 starts on PET-MAD, where later ones have 112."], "adsorption_energy_eV": {"reaction": "SiCl3CH3(g) → SiCl3CH3*", "rev-vdW-DF2": -0.51, "r²SCAN+rVV10": -0.7, "optB88-vdW": -0.61, "RPBE": 0.45, "range": "1.15 eV, 203% of their mean size (0.19 eV without RPBE)", "signs": "differ, but only by RPBE's"}, "formation_energy_eV": {"reaction": "CH4(g) + SiH4(g) + 3 HCl(g) → SiCl3CH3* + 4 H2(g)", "rev-vdW-DF2": -2.89, "r²SCAN+rVV10": -3.19, "optB88-vdW": -3.07, "RPBE": -1.52, "range": "1.67 eV, 63% of their mean size (0.30 eV without RPBE)", "signs": "agree"}, "desorption": {"about": "Whole, by detailed balance with an ideal gas, assuming that every collision sticks with no barrier, on 15 sites a nm². It may react sooner. The adsorbate's atoms vibrate harmonically on a rigid slab, with imaginary modes and those under 50 cm⁻¹ raised to that, which understates the entropy of what is loosely bound.", "°C": [200, 300, 400], "rev-vdW-DF2_zero_point_change_on_adsorbing_eV": 0.0, "free_energy_of_adsorption_at_10_Pa_eV": {"rev-vdW-DF2": [0.68, 0.92, 1.15], "r²SCAN+rVV10": [0.5, 0.73, 0.97], "optB88-vdW": [0.58, 0.81, 1.05]}, "log10_rate_constant_per_s": {"rev-vdW-DF2": [11.1, 11.9, 12.4], "r²SCAN+rVV10": [9.1, 10.2, 11.0], "optB88-vdW": [10.0, 10.9, 11.6], "range": [2.0, 1.7, 1.4]}, "unbound_at_this_structure_or_too_weakly_bound_for_a_rate_in": ["RPBE"]}, "in_rev-vdW-DF2": {"bonded": "no bond to the slab", "bonds_to_the_slab_Å": "none, and the nearest contact is 2.73 Å", "own_bonds_Å": {"C1–H2": 1.1, "C1–H3": 1.1, "C1–H4": 1.1, "C1–Si5": 1.84, "Si5–Cl6": 2.07, "Si5–Cl7": 2.07, "Si5–Cl8": 2.05}, "bader_charge_e": 0.04, "bader_charges_e": {"C1": -0.77, "H2": 0.05, "H3": 0.05, "H4": 0.05, "Si5": 2.81, "Cl6": -0.71, "Cl7": -0.71, "Cl8": -0.73}, "work_function_eV": {"clean": 5.75, "with_it": 5.17}, "largest_move_of_a_slab_atom_Å": 0.02, "wavenumbers_cm-1": "18 24 33 36 38 52 145 149 154 203 209 215 415 508 549 741 781 785 1241 1376 1383 2900 2998 3038", "poses_and_their_eV_above_it_on_the_structures_mesh": [["no bond to the slab", 0.0], ["no bond to the slab", 0.03]], "structure_Å": "C1 0.00 0.00 3.76; H2 -0.08 0.99 4.23; H3 0.82 -0.56 4.23; H4 0.24 0.14 2.69; Si5 -1.58 -0.92 3.93; Cl6 -3.15 0.09 3.03; Cl7 -1.47 -2.79 3.05; Cl8 -2.09 -1.20 5.90"}, "run_times": ["a search for a fragment's poses with the learned potential PET-MAD (104 atoms): 607 s on 16 vCPUs (AMD EPYC).", "relaxations with a learned potential, and not DFT (104 atoms): 21 s on one shared H100.", "rev-vdW-DF2 relaxation of a slab, 6 runs (96 to 104 atoms): 58 to 350 s each on 16 vCPUs (AMD EPYC, Intel Xeon).", "rev-vdW-DF2 single point on a slab, with a search for lower electronic states, 3 runs (96 to 104 atoms): 37 to 1,963 s each on 16 vCPUs (AMD EPYC, Intel Xeon).", "r²SCAN+rVV10 single point on a slab, with a search for lower electronic states, 2 runs (96 to 104 atoms): 276 to 295 s each on 16 vCPUs (AMD EPYC).", "optB88-vdW single point on a slab, with a search for lower electronic states, 2 runs (96 to 104 atoms): 70 to 103 s each on 16 vCPUs (AMD EPYC).", "RPBE single point on a slab, with a search for lower electronic states, 2 runs (96 to 104 atoms): 52 to 133 s each on 16 vCPUs (AMD EPYC).", "rev-vdW-DF2 force constants of an adsorbate by finite differences in the DFT code, 2 runs (104 atoms): 994 to 1,832 s each on 16 vCPUs (Intel Xeon)."]}